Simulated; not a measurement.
{"formula": "LaNbNi2Sn2", "space_group": "Pmn2_1", "property": "orbital make-up of the electronic states", "method": {"name": "r²SCAN, with Löwdin's projections of the states", "program": "our DFT code", "known_error": "In our tests on 61 crystals, our DFT code and VASP agreed within 0.05 eV on a centre and 1 point on a share nine times in ten, but another choice of orbitals often changes a share by 10 to 60% of itself, and typically moves a centre by 0.1 eV, or by 0.3 for an early metal's d and 0.7 for a metal's p."}, "notes": ["Our DFT code projects the states on free atoms' orbitals, made orthogonal by Löwdin's method, and our own script averages over energy, so counts and shares are approximate.", "A shell's centre is the mean energy of the middle 80% of its filled states, over all its element's atoms, and its marks are the means around their 10% and 90% points. Its count includes its share of the bonds, so a formally empty shell has one too.", "Energies are from the valence-band top, and states are counted down to −12 eV, or −17 for La 5d, Nb 4d, Sn 5s and Sn 5p. A shell may have gaps between its marks, so its centre is a mean and needn't be a level. Weight in a distant band can pull a mark far out, and the centre too.", "The shares of the highest filled and the lowest empty state are means over any states that are degenerate with them. Those within 0.3 eV can differ, since a flatter band nearby can outweigh that state.", "The rest of the states lies in shells that aren't named, such as most elements' outer s, or in no orbital, as between the atoms. Most metals' empty p shells aren't projected on, so their neighbours' counts and shares take in part of that weight.", "The d shell of La is wide enough to take in part of the neighbours' states, so its weight in the filled states can be too high.", "The f shell of La is empty in the free atom, so its count is mixed in from other states, and its weight in the filled states depends much on the projection.", "These states are calculated without spin–orbit coupling, which would split Sn 5p.", "The remaining notes are on the crystal's structure and ground state.", "In an intermetallic compound, boride, carbide or silicide of a transition metal, the gap in r²SCAN can be too wide as well as too narrow."], "structure": {"cell": {"a": 4.368, "b": 9.066, "c": 6.343}, "sites": [["La", "2a", 0, 0.1169, 0], ["Nb", "2a", 0, 0.6178, 0.0029], ["Ni", "2a", 0, 0.3944, 0.2609], ["Ni", "2a", 0, 0.831, 0.2246], ["Sn", "2a", 0, 0.1569, 0.497], ["Sn", "2a", 0, 0.6123, 0.5137]], "relaxed_in": "r²SCAN", "starting_structure": "a calculated one from the Open Quantum Materials Database"}, "values": {"filled_shells": {"La 5d": {"electrons_per_atom": 2.4, "centre_eV": -2.04, "lower_mark_eV": -6.2, "upper_mark_eV": -0.4}, "La 4f": {"electrons_per_atom": 0.2, "centre_eV": -1.54, "lower_mark_eV": -3.8, "upper_mark_eV": -0.4}, "Nb 4d": {"electrons_per_atom": 4.2, "centre_eV": -2.24, "lower_mark_eV": -4.9, "upper_mark_eV": -0.6}, "Ni 3d": {"electrons_per_atom": 8.8, "centre_eV": -2.1, "lower_mark_eV": -3.1, "upper_mark_eV": -1.1}, "Sn 5s": {"electrons_per_atom": 1.4, "centre_eV": -7.6, "lower_mark_eV": -8.6, "upper_mark_eV": -4.7}, "Sn 5p": {"electrons_per_atom": 3.0, "centre_eV": -2.47, "lower_mark_eV": -4.8, "upper_mark_eV": -0.6}}, "shares_within_0.3_eV_of_the_valence_band_top_percent": {"Sn 5p": 32, "Ni 3d": 21, "La 5d": 19, "Nb 4d": 18, "La 4f": 2, "the rest": 7}, "shares_within_0.3_eV_of_the_conduction_band_bottom_percent": {"Ni 3d": 33, "Nb 4d": 28, "La 5d": 18, "Sn 5p": 15, "La 4f": 1, "the rest": 4}, "shares_of_the_highest_filled_state_percent": {"Sn 5p": 40, "Ni 3d": 25, "Nb 4d": 14, "La 5d": 12, "La 4f": 2, "the rest": 7}, "shares_of_the_lowest_empty_state_percent": {"Ni 3d": 41, "Nb 4d": 22, "La 5d": 19, "Sn 5p": 15, "the rest": 2}}, "ground_state": {"method": "r²SCAN", "program": "our DFT code", "energy_above_hull_meV_per_atom": 52, "magnetic_order": "none"}, "run_times": {"this_property": ["Our DFT code, r²SCAN single point with density of states (12 atoms, 140 k-points, 702-point k-mesh for the density of states): 1.8 min on 16 vCPUs (Intel Xeon)."]}}